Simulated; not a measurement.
{"formula": "Pd2SnSb", "space_group": "P-6m2", "property": "Bader charges", "method": {"name": "r²SCAN, with Bader's analysis of the density", "program": "our DFT code", "known_error": "In our tests on over 100 crystals, our DFT code's and VASP's mean charges of an element differed by 0.01 e in the median, and by about 0.3 e at most, in perchlorates, where our DFT code's match a calculation with all the electrons."}, "notes": ["A Bader charge is not an oxidation state: in a salt it's usually smaller, and in an alloy it also counts how the atoms share the space.", "Our own script averages the atoms' charges, and gives any maximum of the density on a bond between two like atoms of a non-metal or metalloid to those atoms.", "Electrons between the atoms, as in an electride, count as an atom's unless the density has a maximum there.", "The values leave out spin–orbit coupling."], "structure": {"cell": {"a": 4.063, "c": 5.679}, "sites": [["Pd", "2g", 0, 0, 0.25], ["Sn", "1c", "1/3", "2/3", 0], ["Sb", "1f", "2/3", "1/3", 0.5]], "relaxed_in": "r²SCAN", "starting_structure": "a calculated one, made by putting other elements into a structure from the Materials Project or the Crystallography Open Database and relaxing it with the learned potential PET-OMat"}, "values": {"mean_charges_e": {"Pd": -0.52, "Sn": 0.67, "Sb": 0.37}, "mean_basin_volumes_Å3": {"Pd": 19.1, "Sn": 20.4, "Sb": 22.7}}, "ground_state": {"method": "r²SCAN", "program": "our DFT code", "energy_above_hull_meV_per_atom": 0, "magnetic_order": "none"}, "run_times": {"this_property": ["Our DFT code, r²SCAN single point with Bader charges (4 atoms, 3,072 k-points): 21 s on 4 vCPUs (AMD EPYC)."]}}